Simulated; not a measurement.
{"material": "amorphous Nb₀.₆Sc₀.₄O₂.₁ on GaN", "family": "amorphous insulators on GaN and silicon carbide", "design": {"channel": "GaN", "host": "Nb", "guest": "Sc", "share": 0.4, "nitrogen": 0}, "what": "band alignment of amorphous Nb₀.₆Sc₀.₄O₂.₁ on GaN(0001)", "method": "The line-up is the mean of 10 stacks in r²SCAN, and the insulator's edges are the median of 6 vibrating cells in dielectric-dependent PBE0. All were quenched with the learned potential PET-MAD. The channel's edges are HSE06's, with spin–orbit coupling. The code is our DFT code, but for the channel's lattice and spin–orbit shift and the permittivity, which are VASP's. The interfaces are abrupt, with no interlayer. A stack has a gap if r²SCAN gives it over 0.3 eV at its one k-point. The others are averaged in, and the barriers are unsound if they are the majority. The optical permittivity is from r²SCAN in VASP.", "check_against_measurements": {"summary": "Barriers for holes were compared with 18 photoemission values from three groups, mostly of simple oxides on GaN. A change of insulator within one group's values was 0.63 eV off, against 1.03 eV for predicting no change, but among the metal oxides alone it was hardly better than predicting no change. Barriers for electrons failed the same check (1.6 eV off, no better than no change), and oxynitrides, the interface's own dipole and the other properties are unchecked.", "properties": {"barrier for holes": {"bar": "missed, with an error in a change of 0.63 eV, where 0.5 was allowed and predicting no change gives 1.03", "least_change_taken_as_resolved": "0.65 eV"}}, "failed": {"barrier for electrons": "an error in a change of 1.63 eV, against a bar of 0.50 and 1.60 for predicting no change"}}, "known_limit": "Against 12 measured cases on GaN and SiC, ten of this method's conduction edges were within about 0.8 eV, as often high as low. MgO's was about 3 eV too low, and that of an oxide of Al and Ti 1.5 eV too high. So a change in the barrier for electrons between insulators was no better than predicting none.", "caveats": ["By our own rule, a cell is partly crystallised if its cations' strongest Bragg peak is over half a perfect crystal's. Glassy ones have 0.15 to 0.4 of it, and some lie between.", "The hybrid's gaps of these glasses can miss those of real films by about 2 eV either way. Silica's is 9.9 eV against a measured 8.9 (Afanas'ev and Stesmans, 2000), and MgO's barriers on GaN are 2.3 eV for holes and 0.1 for electrons, against a measured 1.2 and 2.8 (Supardan and colleagues, 2019)."], "percent_of_stacks_with_a_gap": 100.0, "channel_gap_ev": 3.154, "values": {"electron_barrier_ev": 1.101, "hole_barrier_ev": 1.044, "insulator_gap_ev": 5.299}, "standard_errors_of_sampling": {"electron_barrier_ev": 0.106, "hole_barrier_ev": 0.14, "insulator_gap_ev": 0.145}, "partly_crystallised_but_counted_with_the_rest": {"stacks": "0 of 10", "cells_of_the_glass": "0 of 6"}, "definitions": "The barrier for holes is the channel's valence edge less the insulator's, and that for electrons is the insulator's conduction edge less the channel's. By our own rule, the glass's valence edge passes over one filled level for every 20 anions, which in oxides usually puts it 0.2 to 0.7 eV under the highest, and with nitrogen can put it further. Its conduction edge passes over up to as many empty levels that are spread over fewer than ten atoms.", "run_times": ["r²SCAN and HSE06 on the channel's crystal in our DFT code (4 atoms): 11 s on 16 vCPUs (Intel Xeon).", "melt, quench and vibrations of the glass with PET-MAD, 6 runs (99 atoms): 2,027 to 2,210 s each on 4 vCPUs (AMD EPYC).", "r²SCAN relaxation of the glass in our DFT code, 6 runs (99 atoms): 274 to 519 s each on 16 vCPUs (AMD EPYC, Intel Xeon).", "levels of the glass in our DFT code, once with HSE06 and twice with dielectric-dependent PBE0, 6 runs (99 atoms): 221 to 609 s each on 16 vCPUs (AMD EPYC, Intel Xeon).", "melt and quench of the insulator on the channel with PET-MAD, 10 runs (282 atoms): 1,311 to 2,755 s each on 16 vCPUs (AMD EPYC).", "r²SCAN relaxation of the stack in our DFT code, 10 runs (372 atoms): 383 to 1,367 s each on 16 vCPUs (AMD EPYC, Intel Xeon)."]}